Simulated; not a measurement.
{"formula": "Cu2ZnSiSe2S2", "space_group": "C2", "property": "Seebeck coefficient against doping and temperature", "of": {"carriers": "holes"}, "method": {"name": "Boltzmann equation at a constant relaxation time, on HSE06's bands with spin–orbit coupling, as our own script fitted them to its levels and r²SCAN's", "program": "The DFT code and BoltzTraP2 26.3.1", "known_error": "In our only tests with gaps over 1 eV in r²SCAN, on three oxides and TiCoSb, whose gaps reach 2.2 eV, it fell short of all 14 measured coefficients, typically by a third."}, "notes": ["BoltzTraP2 interpolated the bands from 394 k-points that symmetry leaves distinct, and misses further points near the edges by about 1 meV.", "Each mass is that of one parabolic band with as many holes and the same conductivity or Seebeck coefficient.", "The values without an axis are for grains of all orientations side by side. In so low a symmetry the axes are the conductivity's principal ones, which are found anew at each doping and temperature.", "While one sign of carrier conducts, the coefficient depends on how the relaxation time changes with energy, and not on its length. The second set of values has scattering in proportion to the density of states, which in doped crystals missed measurements by more, nearly always falling short, and sometimes had the wrong sign.", "Doping only moves the Fermi level in the static crystal's bands, which is crude at 10²¹ per cm³. Phonon drag and polarons are left out, and whether the crystal can be so doped or so heated isn't calculated.", "The remaining notes are on the crystal's structure and ground state.", "r²SCAN puts Cu's and Ag's filled d levels too high, so such a compound's gap is typically 0.6 to 1.1 eV too narrow, and can close."], "structure": {"cell": {"a": 12.006, "b": 5.363, "c": 5.373, "beta": 116.04}, "sites": [["Cu", "4c", 0.2502, 0, 0.2811], ["Zn", "2a", 0, 0.4911, 0], ["Si", "2b", 0, 0.0148, 0.5], ["Se", "4c", 0.1277, 0.7682, 0.8631], ["S", "4c", 0.1204, 0.2381, 0.3859]], "relaxed_in": "r²SCAN", "starting_structure": "a calculated one from the Open Quantum Materials Database"}, "values": {"net_doping_per_cm3": [1e+18, 1e+19, 1e+20, 1e+21], "seebeck_coefficient_microvolt_per_K": {"300 K": [530, 337, 169, 80], "600 K": [668, 471, 283, 139], "900 K": [746, 548, 354, 181]}, "seebeck_coefficient_with_scattering_by_density_of_states_microvolt_per_K": {"300 K": [408, 224, 93, 8], "600 K": [548, 352, 172, 47], "900 K": [629, 432, 241, 89]}, "seebeck_coefficient_by_axis_microvolt_per_K": {"best conducting": {"300 K": [527, 334, 164, 88], "600 K": [661, 464, 278, 146], "900 K": [754, 556, 361, 185]}, "second": {"300 K": [526, 336, 174, 78], "600 K": [677, 480, 293, 143], "900 K": [751, 553, 359, 188]}, "third": {"300 K": [536, 342, 168, 75], "600 K": [666, 468, 278, 126], "900 K": [732, 534, 340, 167]}}, "conductivity_over_relaxation_time_1e18_per_ohm_m_s": {"300 K": [0.034, 0.34, 3.3, 27], "600 K": [0.03, 0.3, 2.9, 25], "900 K": [0.026, 0.26, 2.5, 23]}, "conductivity_over_relaxation_time_by_axis_1e18_per_ohm_m_s": {"best conducting": {"300 K": [0.038, 0.37, 3.6, 29], "600 K": [0.031, 0.31, 3.0, 27], "900 K": [0.027, 0.27, 2.7, 25]}, "second": {"300 K": [0.034, 0.33, 3.2, 28], "600 K": [0.03, 0.3, 3.0, 26], "900 K": [0.027, 0.27, 2.6, 24]}, "third": {"300 K": [0.032, 0.31, 3.1, 24], "600 K": [0.028, 0.28, 2.7, 22], "900 K": [0.023, 0.23, 2.3, 19]}}, "fermi_level_below_the_valence_band_top_eV": {"300 K": [-0.08, -0.02, 0.06, 0.2], "600 K": [-0.24, -0.12, 0.01, 0.18], "900 K": [-0.44, -0.26, -0.08, 0.14]}, "conductivity_mass_in_electron_masses": {"300 K": [0.82, 0.83, 0.86, 1.0], "600 K": [0.95, 0.95, 0.97, 1.1], "900 K": [1.1, 1.1, 1.1, 1.2]}, "seebeck_mass_in_electron_masses": {"300 K": [1.3, 1.4, 1.6, 2.8], "600 K": [1.9, 1.9, 2.1, 2.8], "900 K": [2.4, 2.4, 2.4, 2.7]}, "highest_power_factor_over_relaxation_time_1e10_W_per_m_K2_s": {"300 K": 17, "600 K": 49, "900 K": 75}, "doping_at_that_power_factor_per_cm3": {"300 K": 1e+21, "600 K": 1e+21, "900 K": 1e+21}, "seebeck_coefficient_at_that_power_factor_microvolt_per_K": {"300 K": 80, "600 K": 139, "900 K": 181}, "with_a_coefficient_of_at_least_100_microvolt_per_K": {"highest_power_factor_over_relaxation_time_1e10_W_per_m_K2_s": {"300 K": 12}, "doping_at_that_power_factor_per_cm3": {"300 K": 4e+20}, "seebeck_coefficient_at_that_power_factor_microvolt_per_K": {"300 K": 100}}, "gap_of_these_bands_eV": 2.03}, "ground_state": {"method": "r²SCAN", "program": "dft", "energy_above_hull_meV_per_atom": 10, "magnetic_order": "none"}, "notes_on_the_results": {"notes": ["The bands are r²SCAN's, corrected by a fit to HSE06's own levels at 46 k-points. Near the edges the fit misses a point that is left out of it by about 6 meV, on average.", "The bands have a gap of 2.03 eV, against a gap of 1.23 eV in r²SCAN with spin–orbit coupling.", "Within 0.3 eV of their top, the valence bands have maxima at Γ (one valley), at Γ (one valley, 0.05 eV lower), at the zone-boundary point k = (0.5, 0.5, −0.5) (one valley, in one spin–orbit branch, 0.21 eV lower) and at the zone-boundary point k = (0.5, 0.5, −0.5) (2 valleys, in one spin–orbit branch, 0.22 eV lower). Here k is in the reciprocal axes of the conventional cell. Valleys with a barrier of under 15 meV between them count as one. Where the coupling parts the spins, a valley that is named for a point may lie beside it.", "The highest power factor is sought among the dopings of 10¹⁷ to 10²¹ per cm³ that give the coefficient the carriers' own sign, and leave the Fermi level within 0.5 eV of the gap. At 300, 600 and 900 K it is still rising at one of those limits. At 300 K its coefficient is under 100 μV/K in size, so the carriers' own conduction of heat would leave a poor thermoelectric."]}, "run_times": {"this_property": ["r²SCAN+SOC single point with band energies, 7 runs (8 atoms, 60 k-points): from 10 s (bands at 10 k-points) to 27 s (bands at 111 k-points) on 16 vCPUs (AMD EPYC), summing to 2.2 min.", "r²SCAN+SOC single point with band energies (8 atoms, 60 k-points, bands at 5 k-points): 23 s on 4 vCPUs (AMD EPYC).", "Gaussian-process model of a hybrid's correction to the bands, 3 runs: 2 to 3 s each on 4 vCPUs (AMD EPYC), summing to 8 s.", "HSE06+SOC single point with band energies, 2 runs (8 atoms, 3×3×3 k-mesh, light settings): 94 s (bands at 16 k-points) and 2.0 min (bands at 20 k-points) on 16 vCPUs (AMD EPYC).", "BoltzTraP2, band interpolation and Boltzmann transport (8 atoms, 10 bands, 394 irreducible k-points): 29 s on 4 vCPUs (AMD EPYC).", "BoltzTraP2, band interpolation and search for valleys (8 atoms, 10 bands, 394 irreducible k-points): 24 s on 4 vCPUs (AMD EPYC).", "Together these used 98 vCPU-minutes."]}}